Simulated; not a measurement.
{"formula": "TiS3", "space_group": "P2_1/m", "property": "a calculation that gave no result", "of": {"calculation": "a search for hops corrected by DFT", "settings": {"ion": "S", "by": "interstitial", "charge": 0, "directions": 1}}, "method": {"name": "a search for hops corrected by DFT, for the crystal as relaxed in r²SCAN+rVV10", "program": "UPET 0.3.1, and the DFT code"}, "caution": "The crystal's structure or ground state is in some doubt; see the notes after the results.", "structure": {"cell": {"a": 4.996, "b": 3.403, "c": 8.818, "beta": 97.44}, "sites": [["Ti", "2e", 0.2155, 0.25, 0.3476], ["S", "2e", 0.0293, 0.25, 0.822], ["S", "2e", 0.6227, 0.25, 0.8254], ["S", "2e", 0.7381, 0.25, 0.4498]], "relaxed_in": "r²SCAN+rVV10", "starting_structure": "a measured one from the Crystallography Open Database"}, "ground_state": {"method": "r²SCAN+rVV10", "program": "dft", "energy_above_hull_meV_per_atom": 0, "magnetic_order": "none"}, "notes_on_the_results": {"notes": ["No barrier is given for interstitial S in a neutral cell, since one candidate hop's saddle wasn't reached or wasn't sought, and the learned potential's rough energy halfway along it leaves open that this hop gives a lower path. The search ran in the learned potential PET-MAD, in a supercell of 48 atoms that repeats every 9.6 Å, with the crystal's lattice held. The supercell is neutral, but its interstitial may pass charge to the crystal's bands, and a real one may be charged. As the potential relaxes it in this supercell, without DFT, the interstitial can rest in several forms. Form A is at (0.17, 0.59, 0.07), with 1 Ti at 2.55 Å and 2 S at 2.05 Å. Form B, which is 0.07 eV higher, is a pair of S atoms 2.04 Å apart that share one S2 site. Form C, which is 0.29 eV higher, is a pair of S atoms 2.03 Å apart that share one S1 site. Form D, which is 0.60 eV higher, is at (0.50, 0.75, 0.03), with 1 S at 1.93 Å. In r²SCAN+rVV10, form A is the lowest, and form B is 0.05 eV higher and form C is 0.21 eV higher. Energies are counted from the interstitial's lowest form, and the potential's values, in the same supercell, are in brackets. Those, and the lengths of the hops, come from structures that the potential relaxed and DFT didn't. The interstitial's hops calculated in r²SCAN+rVV10 are one from form A to form B, of 1.30 Å, with its saddle at 0.09 eV (0.16); one from form B to form B, in which 3 atoms move together, by 1.07, 0.96 and 0.96 Å, at 0.32 eV (0.30); one from form A to form A, of 1.09 Å along b, at 0.48 eV (0.25). The potential's own energies, on structures that it relaxed and DFT didn't, give 0.30 eV in this supercell. Taken as they stand, DFT's give a path along b at 0.48 eV. That figure fails a check, so it may be far off, and doesn't count as a value. For such a defect a potential can be much farther from DFT than for a simple ion in a salt. In the supercell the potential has 0.30 eV for the saddle that limits its own easiest path, and on the same structures, with no atom moved, a second potential, PET-OMat, has 0.48 eV.", "The remaining notes are on the crystal's structure and ground state.", "Learned potentials relaxed some other structures of this formula and put them higher, and DFT didn't calculate them, so one may still be lower.", "In r²SCAN+rVV10, a gap as narrow as this crystal's is often half the real one, or less."]}, "run_times": {"this_calculation": ["The learned potential PET-MAD, relaxations and nudged elastic bands for an interstitial's hops (49 atoms, at least 10 paths, minima and saddles relaxed again with 289 atoms): 44 min on 16 vCPUs (AMD EPYC).", "The learned potential PET-MAD, finite-difference Hessian to precondition DFT's steps, 6 runs (49 atoms): 38 to 43 s each on 4 vCPUs (AMD EPYC), summing to 3.9 min.", "r²SCAN+rVV10 single point, 12 runs (49 atoms, 6 k-points, spin-polarised): 17 to 25 s each on 16 vCPUs (AMD EPYC), summing to 3.9 min.", "Together these used 13 vCPU-hours."]}}